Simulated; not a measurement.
{"formula": "CsKTeO3", "space_group": "P-3m1", "property": "effective masses", "method": {"name": "r²SCAN without spin–orbit coupling or phonons, as the bare bands' conductivity masses, averaged over each edge's carriers at 300 K", "program": "The DFT code and BoltzTraP2 26.3.1", "known_error": "We have no test on bands as narrow as its holes', whose masses depend strongly on the functional, and whose real carriers often hop as small polarons, while in our tests the electrons' masses of 12 semiconductors were 8% off HSE06's."}, "notes": ["A carrier's mass is the harmonic mean over directions.", "The distance to the next band is the least at one k-point, among the states within 0.1 eV of the edge.", "The remaining notes are on the crystal's structure and ground state.", "The gap in r²SCAN is typically 20 to 30% too narrow, by our tests."], "structure": {"cell": {"a": 6.436, "c": 7.566}, "sites": [["Cs", "2d", "1/3", "2/3", 0.1382], ["K", "1a", 0, 0, 0], ["K", "1b", 0, 0, 0.5], ["Te", "2d", "1/3", "2/3", 0.6518], ["O", "6i", 0.1843, 0.8157, 0.7624]], "relaxed_in": "r²SCAN", "starting_structure": "a calculated one, made by putting other elements into a structure from the Materials Project or the Crystallography Open Database and relaxing it with the learned potential PET-OMat"}, "values": {"electron_mass_mₑ": 1.6, "electron_masses_by_direction_mₑ": {"in the ab plane": 1.2, "along c": 4.0}, "electron_density_of_states_mass_mₑ": 2.5, "effective_density_of_conduction_states_at_300_K_per_cm3": 1e+20, "conduction_bottom_at": "K", "distance_to_the_next_conduction_band_eV": 0.71, "hole_mass_mₑ": 4.2, "hole_masses_by_direction_mₑ": {"in the ab plane": 28, "along c": 1.6}, "hole_density_of_states_mass_mₑ": 13, "effective_density_of_valence_states_at_300_K_per_cm3": 1.2e+21, "valence_top_at": "L", "distance_to_the_next_valence_band_eV": 0.0}, "ground_state": {"method": "r²SCAN", "program": "dft", "energy_above_hull_meV_per_atom": 0, "magnetic_order": "none"}, "run_times": {"this_property": ["r²SCAN single point with band energies (12 atoms, 36 k-points, bands at 31 k-points): 16 s on 4 vCPUs (Intel Xeon).", "r²SCAN single point with band energies, 4 runs (12 atoms, 36 k-points): from 5 s (bands at 131 k-points) to 20 s (bands at 320 k-points) on 16 vCPUs (AMD EPYC), summing to 50 s.", "BoltzTraP2, band interpolation and Boltzmann transport (12 atoms, 6 bands, 315 irreducible k-points): 6 s on 4 vCPUs (AMD EPYC).", "Together these used 15 vCPU-minutes."]}}